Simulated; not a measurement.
{"formula": "C4H8Cl3MnN", "space_group": "Cmc2_1", "property": "lattice thermal conductivity", "of": {"temperature_K": 300}, "method": {"name": "harmonic phonons by finite displacements in r²SCAN+rVV10", "program": "Our DFT code for the forces and phonopy 4.13 for the interpolation, with our own scripts for the force constants and sums", "known_error": "In our tests of r²SCAN, 11 of 136 crystals with a measured structure had an imaginary mode, and in 7 crystals whose lowest mode was at 20i to 73i cm⁻¹, VASP's lay within 9 cm⁻¹ of it."}, "notes": ["Wavevectors q are in the reciprocal axes of the conventional cell.", "The remaining notes are on the crystal's structure and ground state.", "Without a U, the gap in r²SCAN+rVV10 of a compound with moments on an open d shell can be several times too narrow.", "r²SCAN+rVV10 can choose the wrong magnetic order, or give one to a crystal that really has none."], "structure": {"cell": {"a": 7.175, "b": 17.257, "c": 6.404}, "sites": [["N", "4a", 0, 0.1222, -0.0084], ["H", "4a", 0, 0.2449, 0.4052], ["H", "4a", 0, 0.3175, 0.0511], ["H", "8b", 0.1232, 0.1039, 0.2892], ["H", "8b", 0.1139, 0.0912, 0.9432], ["H", "8b", 0.1237, 0.2065, 0.7907], ["Mn", "4a", 0, 0.4981, 0.8763], ["C", "4a", 0, 0.1321, 0.2258], ["C", "4a", 0, 0.2015, 0.8894], ["C", "4a", 0, 0.2178, 0.2527], ["C", "4a", 0, 0.2553, 0.0715], ["Cl", "4a", 0, 0.3841, 0.6212], ["Cl", "8b", 0.2398, 0.4479, 0.1317]], "relaxed_in": "r²SCAN+rVV10", "starting_structure": "a measured one from the Crystallography Open Database"}, "values": {"conductivity_W_per_m_K": null}, "ground_state": {"method": "r²SCAN+rVV10", "program": "our DFT code", "energy_above_hull_meV_per_atom": 133, "magnetic_order": "antiferromagnetic"}, "notes_on_the_results": {"notes": ["No conductivity was calculated, since the Boltzmann equation needs every phonon to be real.", "There are imaginary modes at 6 of the 6 wavevectors that were calculated. The lowest calculated mode is 85i cm⁻¹ at q = (0, 0, 1/2). It has 41% of its kinetic energy on H, 21% on Cl, 20% on N and 17% on C, and moves the atoms mostly along a. H moves furthest. So the crystal would distort at 0 K, unless zero-point motion prevents it. Heat can make such a structure stable, which harmonic phonons can't show."]}, "run_times": {"this_property": ["Our DFT code, r²SCAN+rVV10 single point, 260 runs (spin-polarised): from 13 s (34 atoms, 48 k-points) to 69 s (68 atoms, 24 k-points) on 16 vCPUs, summing to 2.6 h.", "Our DFT code, PBEsol+U single point (34 atoms, 24 k-points, spin-polarised): 15 s on 4 vCPUs (AMD EPYC).", "Our DFT code, PBEsol+U relaxation, 2 runs (34 atoms, spin-polarised): 27 s (90 k-points, 2 steps) and 36 s (24 k-points, 12 steps) on 16 vCPUs (AMD EPYC).", "Our DFT code, PBEsol+U single point with band energies, 2 runs (34 atoms, 90 k-points, spin-polarised): 28 s (bands at 31 k-points) and 44 s (bands at 64 k-points) on 16 vCPUs (AMD EPYC).", "Our DFT code, PBEsol+U DFPT permittivity and Born charges with their ground state (34 atoms, 24 k-points, further k-points of its own for the field's response, spin-polarised): 37 s on 16 vCPUs (AMD EPYC).", "phonopy, phonon spectrum and thermal properties from given force constants (34 atoms): 15 s on 4 vCPUs (AMD EPYC).", "phonopy, phonon density of states from given force constants (34 atoms): 5 s on 4 vCPUs (AMD EPYC).", "Together these used 42 vCPU-hours."]}}